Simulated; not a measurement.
{"material": "amorphous Hf₀.₉Sr₀.₁O₁.₁₆N₀.₅ on GaN", "family": "amorphous insulators on GaN and silicon carbide", "design": {"channel": "GaN", "host": "Hf", "guest": "Sr", "share": 0.1, "nitrogen": 0.3}, "what": "one periodic stack of amorphous Hf₀.₉Sr₀.₁O₁.₁₆N₀.₅ and GaN(0001), with two interfaces", "formula": "Ga120Hf36Sr4H18N142O52", "method": "Quenched from the melt with the learned potential PET-MAD, and partly relaxed in r²SCAN with the channel's inner planes held. The barriers use this stack's line-up, HSE06 edges for the channel, and dielectric-dependent PBE0 edges for the vibrating glass. The channel is two mirrored halves, whose backs are capped with hydrogen and face each other across a gap.", "check_against_measurements": {"summary": "Barriers for holes were compared with 18 photoemission values from three groups, mostly of simple oxides on GaN. A change of insulator within one group's values was 0.63 eV off, against 1.03 eV for predicting no change, but among the metal oxides alone it was hardly better than predicting no change. Barriers for electrons failed the same check (1.6 eV off, no better than no change), and oxynitrides, the interface's own dipole and the other properties are unchecked.", "properties": {"barrier for holes": {"bar": "missed, with an error in a change of 0.63 eV, where 0.5 was allowed and predicting no change gives 1.03", "least_change_taken_as_resolved": "0.65 eV"}}, "failed": {"barrier for electrons": "an error in a change of 1.63 eV, against a bar of 0.50 and 1.60 for predicting no change"}}, "known_limit": "Against 12 measured cases on GaN and SiC, ten of this method's conduction edges were within about 0.8 eV, as often high as low. MgO's was about 3 eV too low, and that of an oxide of Al and Ti 1.5 eV too high. So a change in the barrier for electrons between insulators was no better than predicting none.", "caveats": ["By our own rule, a cell is partly crystallised if its cations' strongest Bragg peak is over half a perfect crystal's. Glassy ones have 0.15 to 0.4 of it, and some lie between.", "The hybrid's gaps of these glasses can miss those of real films by about 2 eV either way. Silica's is 9.9 eV against a measured 8.9 (Afanas'ev and Stesmans, 2000), and MgO's barriers on GaN are 2.3 eV for holes and 0.1 for electrons, against a measured 1.2 and 2.8 (Supardan and colleagues, 2019)."], "against_photoemission": "This very pair wasn't compared. In the check's HfO₂ on GaN, the barrier for holes is 0.31 eV above the median of 2 series of measurements (whose values span 1.3 eV). Nitrogen moves the valence edge, and this design may miss by another amount.", "quench_ps": 13.8, "partly_crystallised": false, "strongest_bragg_peak_of_the_cations": 0.255, "barriers_ev": {"electrons": 1.447, "holes": -0.375}, "r2scan_gap_at_one_k_point_ev": 1.51, "largest_force_left_ev_angstrom": 0.083, "structure_from_learned_potential": {"lattice_angstrom": [[9.567, 5.524, 0.0], [-9.567, 5.524, 0.0], [0.0, 0.0, 44.649]], "sites_fractional": [["Ga", 0.9954, 0.4981, 0.6305], ["Ga", 0.1652, 0.8324, 0.6286], ["Ga", 0.9999, 0.0035, 0.6287], ["Ga", 0.1669, 0.3325, 0.6276], ["Ga", 0.3293, 0.6636, 0.6289], ["Ga", 0.3321, 0.166, 0.6289], ["Ga", 0.4967, 0.5002, 0.6283], ["Ga", 0.663, 0.8297, 0.631], ["Ga", 0.4942, 0.9937, 0.6273], ["Ga", 0.6638, 0.3366, 0.6271], ["Ga", 0.8295, 0.662, 0.6284], ["Ga", 0.8312, 0.1677, 0.6193], ["N", 0.1651, 0.6658, 0.6147], ["N", 0.3307, 0.9977, 0.6136], ["N", 0.1658, 0.166, 0.6137], ["N", 0.3325, 0.5018, 0.6138], ["N", 0.4982, 0.8292, 0.6149], ["N", 0.494, 0.3336, 0.6133], ["N", 0.6659, 0.6679, 0.6146], ["N", 0.8286, 0.9972, 0.6151], ["N", 0.6614, 0.1641, 0.6138], ["N", 0.8328, 0.4987, 0.6132], ["N", 0.9972, 0.8331, 0.6154], ["N", 0.9988, 0.334, 0.6133], ["Ga", 0.1668, 0.6667, 0.5707], ["Ga", 0.3323, 0.9997, 0.5701], ["Ga", 0.1674, 0.1668, 0.5702], ["Ga", 0.334, 0.5009, 0.5701], ["Ga", 0.4997, 0.8321, 0.5706], ["Ga", 0.4984, 0.3334, 0.57], ["Ga", 0.6666, 0.6665, 0.5706], ["Ga", 0.8327, 0.9971, 0.5696], ["Ga", 0.6639, 0.1665, 0.569], ["Ga", 0.8339, 0.5002, 0.5701], ["Ga", 0.9998, 0.8328, 0.5708], ["Ga", 0.0023, 0.3362, 0.5692], ["N", 0.0, 0.5, 0.5559], ["N", 0.1667, 0.8333, 0.5559], ["N", 0.0, 0.0, 0.5559], ["N", 0.1667, 0.3333, 0.5559], ["N", 0.3333, 0.6667, 0.5559], ["N", 0.3333, 0.1667, 0.5559], ["N", 0.5, 0.5, 0.5559], ["N", 0.6667, 0.8333, 0.5559], ["N", 0.5, 0.0, 0.5559], ["N", 0.6667, 0.3333, 0.5559], ["N", 0.8333, 0.6667, 0.5559], ["N", 0.8333, 0.1667, 0.5559], ["Ga", 0.0, 0.5, 0.5121], ["Ga", 0.1667, 0.8333, 0.5121], ["Ga", 0.0, 0.0, 0.5121], ["Ga", 0.1667, 0.3333, 0.5121], ["Ga", 0.3333, 0.6667, 0.5121], ["Ga", 0.3333, 0.1667, 0.5121], ["Ga", 0.5, 0.5, 0.5121], ["Ga", 0.6667, 0.8333, 0.5121], ["Ga", 0.5, 0.0, 0.5121], ["Ga", 0.6667, 0.3333, 0.5121], ["Ga", 0.8333, 0.6667, 0.5121], ["Ga", 0.8333, 0.1667, 0.5121], ["N", 0.1667, 0.6667, 0.4977], ["N", 0.3333, 1.0, 0.4977], ["N", 0.1667, 0.1667, 0.4977], ["N", 0.3333, 0.5, 0.4977], ["N", 0.5, 0.8333, 0.4977], ["N", 0.5, 0.3333, 0.4977], ["N", 0.6667, 0.6667, 0.4977], ["N", 0.8333, 1.0, 0.4977], ["N", 0.6667, 0.1667, 0.4977], ["N", 0.8333, 0.5, 0.4977], ["N", 0.0, 0.8333, 0.4977], ["N", 1.0, 0.3333, 0.4977], ["Ga", 0.1667, 0.6667, 0.4539], ["Ga", 0.3333, 1.0, 0.4539], ["Ga", 0.1667, 0.1667, 0.4539], ["Ga", 0.3333, 0.5, 0.4539], ["Ga", 0.5, 0.8333, 0.4539], ["Ga", 0.5, 0.3333, 0.4539], ["Ga", 0.6667, 0.6667, 0.4539], ["Ga", 0.8333, 1.0, 0.4539], ["Ga", 0.6667, 0.1667, 0.4539], ["Ga", 0.8333, 0.5, 0.4539], ["Ga", 0.0, 0.8333, 0.4539], ["Ga", 1.0, 0.3333, 0.4539], ["N", 0.0, 0.5, 0.4396], ["N", 0.1667, 0.8333, 0.4396], ["N", 0.0, 0.0, 0.4396], ["N", 0.1667, 0.3333, 0.4396], ["N", 0.3333, 0.6667, 0.4396], ["N", 0.3333, 0.1667, 0.4396], ["N", 0.5, 0.5, 0.4396], ["N", 0.6667, 0.8333, 0.4396], ["N", 0.5, 0.0, 0.4396], ["N", 0.6667, 0.3333, 0.4396], ["N", 0.8333, 0.6667, 0.4396], ["N", 0.8333, 0.1667, 0.4396], ["Ga", 0.0, 0.5, 0.3957], ["Ga", 0.1667, 0.8333, 0.3957], ["Ga", 0.0, 0.0, 0.3957], ["Ga", 0.1667, 0.3333, 0.3957], ["Ga", 0.3333, 0.6667, 0.3957], ["Ga", 0.3333, 0.1667, 0.3957], ["Ga", 0.5, 0.5, 0.3957], ["Ga", 0.6667, 0.8333, 0.3957], ["Ga", 0.5, 0.0, 0.3957], ["Ga", 0.6667, 0.3333, 0.3957], ["Ga", 0.8333, 0.6667, 0.3957], ["Ga", 0.8333, 0.1667, 0.3957], ["N", 0.1667, 0.6667, 0.3814], ["N", 0.3333, 1.0, 0.3814], ["N", 0.1667, 0.1667, 0.3814], ["N", 0.3333, 0.5, 0.3814], ["N", 0.5, 0.8333, 0.3814], ["N", 0.5, 0.3333, 0.3814], ["N", 0.6667, 0.6667, 0.3814], ["N", 0.8333, 1.0, 0.3814], ["N", 0.6667, 0.1667, 0.3814], ["N", 0.8333, 0.5, 0.3814], ["N", 0.0, 0.8333, 0.3814], ["N", 1.0, 0.3333, 0.3814], ["H", 0.3333, 1.0, 0.3586], ["H", 0.1667, 0.1667, 0.3586], ["H", 0.3333, 0.5, 0.3586], ["H", 0.5, 0.8333, 0.3586], ["H", 0.6667, 0.6667, 0.3586], ["H", 0.6667, 0.1667, 0.3586], ["H", 0.8333, 0.5, 0.3586], ["H", 0.0, 0.8333, 0.3586], ["H", 1.0, 0.3333, 0.3586], ["Ga", 0.99, 0.4933, 0.0005], ["Ga", 0.1642, 0.8343, 0.9986], ["Ga", 0.9985, 0.001, 0.999], ["Ga", 0.1618, 0.332, 0.0002], ["Ga", 0.3348, 0.6672, 0.0109], ["Ga", 0.3299, 0.1647, 0.9991], ["Ga", 0.5, 0.495, 0.0008], ["Ga", 0.6704, 0.8356, 0.0015], ["Ga", 0.4987, 0.0028, 0.999], ["Ga", 0.6632, 0.3297, 0.9975], ["Ga", 0.8312, 0.6641, 0.0014], ["Ga", 0.8293, 0.1638, 0.9986], ["N", 0.1636, 0.6641, 0.0137], ["N", 0.3312, 0.9989, 0.0139], ["N", 0.166, 0.1669, 0.0141], ["N", 0.3333, 0.4981, 0.0146], ["N", 0.5014, 0.8369, 0.0142], ["N", 0.497, 0.3282, 0.014], ["N", 0.6637, 0.6645, 0.0148], ["N", 0.8341, 0.0008, 0.0152], ["N", 0.6636, 0.1658, 0.0142], ["N", 0.8268, 0.4959, 0.0149], ["N", 0.9981, 0.8326, 0.0143], ["N", 0.9959, 0.331, 0.0143], ["Ga", 0.1631, 0.6666, 0.059], ["Ga", 0.3333, 0.0004, 0.0577], ["Ga", 0.1667, 0.1659, 0.0579], ["Ga", 0.3334, 0.4966, 0.0595], ["Ga", 0.5035, 0.8374, 0.0593], ["Ga", 0.5001, 0.3316, 0.0578], ["Ga", 0.6666, 0.6664, 0.0585], ["Ga", 0.8347, 0.0012, 0.0583], ["Ga", 0.667, 0.1674, 0.0576], ["Ga", 0.8314, 0.4987, 0.0583], ["Ga", 0.9997, 0.8339, 0.058], ["Ga", 0.9988, 0.3322, 0.058], ["N", 0.0, 0.5, 0.0725], ["N", 0.1667, 0.8333, 0.0725], ["N", 0.0, 0.0, 0.0725], ["N", 0.1667, 0.3333, 0.0725], ["N", 0.3333, 0.6667, 0.0725], ["N", 0.3333, 0.1667, 0.0725], ["N", 0.5, 0.5, 0.0725], ["N", 0.6667, 0.8333, 0.0725], ["N", 0.5, 0.0, 0.0725], ["N", 0.6667, 0.3333, 0.0725], ["N", 0.8333, 0.6667, 0.0725], ["N", 0.8333, 0.1667, 0.0725], ["Ga", 0.0, 0.5, 0.1163], ["Ga", 0.1667, 0.8333, 0.1163], ["Ga", 0.0, 0.0, 0.1163], ["Ga", 0.1667, 0.3333, 0.1163], ["Ga", 0.3333, 0.6667, 0.1163], ["Ga", 0.3333, 0.1667, 0.1163], ["Ga", 0.5, 0.5, 0.1163], ["Ga", 0.6667, 0.8333, 0.1163], ["Ga", 0.5, 0.0, 0.1163], ["Ga", 0.6667, 0.3333, 0.1163], ["Ga", 0.8333, 0.6667, 0.1163], ["Ga", 0.8333, 0.1667, 0.1163], ["N", 0.1667, 0.6667, 0.1307], ["N", 0.3333, 1.0, 0.1307], ["N", 0.1667, 0.1667, 0.1307], ["N", 0.3333, 0.5, 0.1307], ["N", 0.5, 0.8333, 0.1307], ["N", 0.5, 0.3333, 0.1307], ["N", 0.6667, 0.6667, 0.1307], ["N", 0.8333, 1.0, 0.1307], ["N", 0.6667, 0.1667, 0.1307], ["N", 0.8333, 0.5, 0.1307], ["N", 0.0, 0.8333, 0.1307], ["N", 1.0, 0.3333, 0.1307], ["Ga", 0.1667, 0.6667, 0.1745], ["Ga", 0.3333, 1.0, 0.1745], ["Ga", 0.1667, 0.1667, 0.1745], ["Ga", 0.3333, 0.5, 0.1745], ["Ga", 0.5, 0.8333, 0.1745], ["Ga", 0.5, 0.3333, 0.1745], ["Ga", 0.6667, 0.6667, 0.1745], ["Ga", 0.8333, 1.0, 0.1745], ["Ga", 0.6667, 0.1667, 0.1745], ["Ga", 0.8333, 0.5, 0.1745], ["Ga", 0.0, 0.8333, 0.1745], ["Ga", 1.0, 0.3333, 0.1745], ["N", 0.0, 0.5, 0.1888], ["N", 0.1667, 0.8333, 0.1888], ["N", 0.0, 0.0, 0.1888], ["N", 0.1667, 0.3333, 0.1888], ["N", 0.3333, 0.6667, 0.1888], ["N", 0.3333, 0.1667, 0.1888], ["N", 0.5, 0.5, 0.1888], ["N", 0.6667, 0.8333, 0.1888], ["N", 0.5, 0.0, 0.1888], ["N", 0.6667, 0.3333, 0.1888], ["N", 0.8333, 0.6667, 0.1888], ["N", 0.8333, 0.1667, 0.1888], ["Ga", 0.0, 0.5, 0.2327], ["Ga", 0.1667, 0.8333, 0.2327], ["Ga", 0.0, 0.0, 0.2327], ["Ga", 0.1667, 0.3333, 0.2327], ["Ga", 0.3333, 0.6667, 0.2327], ["Ga", 0.3333, 0.1667, 0.2327], ["Ga", 0.5, 0.5, 0.2327], ["Ga", 0.6667, 0.8333, 0.2327], ["Ga", 0.5, 0.0, 0.2327], ["Ga", 0.6667, 0.3333, 0.2327], ["Ga", 0.8333, 0.6667, 0.2327], ["Ga", 0.8333, 0.1667, 0.2327], ["N", 0.1667, 0.6667, 0.247], ["N", 0.3333, 1.0, 0.247], ["N", 0.1667, 0.1667, 0.247], ["N", 0.3333, 0.5, 0.247], ["N", 0.5, 0.8333, 0.247], ["N", 0.5, 0.3333, 0.247], ["N", 0.6667, 0.6667, 0.247], ["N", 0.8333, 1.0, 0.247], ["N", 0.6667, 0.1667, 0.247], ["N", 0.8333, 0.5, 0.247], ["N", 0.0, 0.8333, 0.247], ["N", 1.0, 0.3333, 0.247], ["H", 0.3333, 1.0, 0.2699], ["H", 0.1667, 0.1667, 0.2699], ["H", 0.3333, 0.5, 0.2699], ["H", 0.5, 0.8333, 0.2699], ["H", 0.6667, 0.6667, 0.2699], ["H", 0.6667, 0.1667, 0.2699], ["H", 0.8333, 0.5, 0.2699], ["H", 0.0, 0.8333, 0.2699], ["H", 1.0, 0.3333, 0.2699], ["N", 0.9831, 0.8287, 0.7158], ["O", 0.962, 0.6686, 0.9058], ["Hf", 0.5093, 0.6806, 0.6981], ["O", 0.1021, 0.7018, 0.8039], ["Hf", 0.9946, 0.8324, 0.935], ["O", 0.6781, 0.1843, 0.7187], ["O", 0.3678, 0.6595, 0.8565], ["Hf", 0.2248, 0.9112, 0.8029], ["O", 0.8147, 0.6326, 0.6697], ["O", 0.1878, 0.3913, 0.8498], ["Hf", 0.3214, 0.9866, 0.9303], ["O", 0.4776, 0.8274, 0.7251], ["N", 0.8161, 0.8151, 0.9116], ["O", 0.1761, 0.357, 0.6674], ["Hf", 0.4878, 0.3321, 0.8177], ["O", 0.8599, 0.4158, 0.7825], ["O", 0.4096, 0.1272, 0.7958], ["O", 0.0063, 0.3043, 0.7198], ["O", 0.1739, 0.3483, 0.9594], ["Hf", 0.459, 0.5114, 0.762], ["Hf", 0.9067, 0.9456, 0.8005], ["O", 0.1434, 0.4753, 0.8989], ["N", 0.4562, 0.6514, 0.9143], ["N", 0.663, 0.3284, 0.9548], ["Hf", 0.5513, 0.0654, 0.819], ["O", 0.9341, 0.6917, 0.8476], ["Hf", 0.1407, 0.0371, 0.8599], ["O", 0.6776, 0.8297, 0.9604], ["O", 0.4824, 0.6975, 0.7783], ["Hf", 0.9766, 0.6471, 0.6979], ["O", 0.9957, 0.159, 0.9043], ["Sr", 0.2285, 0.634, 0.7697], ["N", 0.9375, 0.4274, 0.843], ["N", 0.9795, 0.1354, 0.7787], ["Hf", 0.7648, 0.9927, 0.855], ["N", 0.8002, 0.1374, 0.9577], ["Hf", 0.6297, 0.6617, 0.934], ["O", 0.4911, 0.1609, 0.909], ["O", 0.1612, 0.669, 0.7195], ["Hf", 0.8877, 0.5934, 0.8085], ["O", 0.3238, 0.1337, 0.6696], ["O", 0.1537, 0.9932, 0.9061], ["N", 0.7465, 0.1691, 0.8425], ["Hf", 0.9988, 0.3149, 0.8699], ["O", 0.9155, 0.9175, 0.8538], ["Hf", 0.1549, 0.2571, 0.815], ["O", 0.6465, 0.7408, 0.8594], ["Hf", 0.6111, 0.9156, 0.7668], ["N", 0.6773, 0.1288, 0.7803], ["Hf", 0.7382, 0.3402, 0.8602], ["Sr", 0.2144, 0.6207, 0.9424], ["Hf", 0.3359, 0.1439, 0.7531], ["O", 0.5372, 0.2129, 0.8445], ["O", 0.1848, 0.1532, 0.7267], ["O", 0.3041, 0.2937, 0.7774], ["Hf", 0.6634, 0.1552, 0.9314], ["O", 0.1893, 0.9558, 0.7632], ["N", 0.1684, 0.8389, 0.9568], ["Hf", 0.3207, 0.4867, 0.8858], ["O", 0.3244, 0.8335, 0.905], ["O", 0.1635, 0.8338, 0.6717], ["Hf", 0.8288, 0.0001, 0.932], ["O", 0.5134, 0.4865, 0.9595], ["O", 0.3348, 0.6686, 0.6736], ["N", 0.7027, 0.9087, 0.8091], ["N", 0.9683, 0.1574, 0.8382], ["N", 0.807, 0.5242, 0.7265], ["Hf", 0.1596, 0.1992, 0.9333], ["Hf", 0.1369, 0.002, 0.6946], ["O", 0.1179, 0.3934, 0.7889], ["Sr", 0.133, 0.6762, 0.8639], ["O", 0.5104, 0.2922, 0.7243], ["O", 0.0049, 0.029, 0.6697], ["N", 0.3233, 0.3203, 0.905], ["O", 0.2945, 0.2285, 0.8418], ["O", 0.509, 0.5306, 0.6702], ["Hf", 0.1453, 0.4724, 0.6947], ["O", 0.6944, 0.4728, 0.8342], ["Hf", 0.5189, 0.1613, 0.6913], ["O", 0.7604, 0.8997, 0.7454], ["Hf", 0.6457, 0.4843, 0.6941], ["N", 0.8599, 0.743, 0.7861], ["O", 0.325, 0.1672, 0.9558], ["Hf", 0.5199, 0.7157, 0.8249], ["N", 0.6644, 0.5122, 0.9047], ["Hf", 0.7052, 0.3325, 0.7503], ["O", 0.8299, 0.6596, 0.9591], ["O", 0.4799, 0.9794, 0.6694], ["Hf", 0.8146, 0.7379, 0.7421], ["Hf", 0.327, 0.8346, 0.699], ["O", 0.5351, 0.9084, 0.8479], ["O", 0.9803, 0.5037, 0.9594], ["Hf", 0.4869, 0.8221, 0.8903], ["Hf", 0.4966, 0.3355, 0.9268], ["O", 0.8107, 0.3309, 0.9023], ["O", 0.4681, 0.5113, 0.8139], ["N", 0.6029, 0.6096, 0.728], ["N", 0.6803, 0.9976, 0.9007], ["Sr", 0.8276, 0.0646, 0.7015], ["O", 0.3427, 0.0101, 0.718], ["N", 0.0024, 0.0084, 0.9565], ["O", 0.1122, 0.0236, 0.8133], ["N", 0.0087, 0.5096, 0.6717], ["Hf", 0.8316, 0.4941, 0.9323], ["Hf", 0.8796, 0.2507, 0.8025], ["O", 0.6561, 0.8328, 0.6731], ["O", 0.4013, 0.8837, 0.7953], ["O", 0.4872, 0.007, 0.9568], ["O", 0.5811, 0.3896, 0.7763], ["Hf", 0.128, 0.2847, 0.749], ["Hf", 0.7952, 0.6944, 0.8752], ["N", 0.3006, 0.4877, 0.7339], ["O", 0.2335, 0.9326, 0.8492], ["N", 0.6327, 0.3313, 0.6675]]}, "structure_after_r2scan": {"lattice_angstrom": [[9.567, 5.524, 0.0], [-9.567, 5.524, 0.0], [0.0, 0.0, 44.649]], "sites_fractional": [["Ga", 0.9977, 0.499, 0.6306], ["Ga", 0.1673, 0.8332, 0.6287], ["Ga", 0.0016, 0.0035, 0.629], ["Ga", 0.1687, 0.3329, 0.6276], ["Ga", 0.3313, 0.6643, 0.6292], ["Ga", 0.3342, 0.1668, 0.6291], ["Ga", 0.4988, 0.501, 0.6286], ["Ga", 0.6642, 0.83, 0.6313], ["Ga", 0.4959, 0.9945, 0.6273], ["Ga", 0.6655, 0.3374, 0.6275], ["Ga", 0.8313, 0.6624, 0.6287], ["Ga", 0.8331, 0.1688, 0.6194], ["N", 0.1676, 0.6671, 0.6145], ["N", 0.3325, 0.9986, 0.6135], ["N", 0.1675, 0.1664, 0.6136], ["N", 0.3345, 0.5025, 0.6138], ["N", 0.4998, 0.8299, 0.6147], ["N", 0.4958, 0.3348, 0.6133], ["N", 0.6678, 0.6686, 0.6146], ["N", 0.8304, 0.9978, 0.615], ["N", 0.663, 0.1647, 0.6137], ["N", 0.8344, 0.4995, 0.6131], ["N", 0.9989, 0.8334, 0.6153], ["N", 0.0011, 0.3344, 0.6132], ["Ga", 0.1672, 0.6671, 0.5709], ["Ga", 0.3325, 0.9998, 0.5703], ["Ga", 0.1675, 0.1669, 0.5705], ["Ga", 0.3344, 0.5011, 0.5704], ["Ga", 0.4998, 0.832, 0.5708], ["Ga", 0.4984, 0.3336, 0.5703], ["Ga", 0.6668, 0.6667, 0.5709], ["Ga", 0.8327, 0.9969, 0.57], ["Ga", 0.6639, 0.1666, 0.5693], ["Ga", 0.8341, 0.5004, 0.5703], ["Ga", 0.9999, 0.8328, 0.5711], ["Ga", 0.0027, 0.3364, 0.5694], ["N", 0.0, 0.5, 0.5559], ["N", 0.1667, 0.8333, 0.5559], ["N", 0.0, 0.0, 0.5559], ["N", 0.1667, 0.3333, 0.5559], ["N", 0.3333, 0.6667, 0.5559], ["N", 0.3333, 0.1667, 0.5559], ["N", 0.5, 0.5, 0.5559], ["N", 0.6667, 0.8333, 0.5559], ["N", 0.5, 0.0, 0.5559], ["N", 0.6667, 0.3333, 0.5559], ["N", 0.8333, 0.6667, 0.5559], ["N", 0.8333, 0.1667, 0.5559], ["Ga", 0.0, 0.5, 0.5121], ["Ga", 0.1667, 0.8333, 0.5121], ["Ga", 0.0, 0.0, 0.5121], ["Ga", 0.1667, 0.3333, 0.5121], ["Ga", 0.3333, 0.6667, 0.5121], ["Ga", 0.3333, 0.1667, 0.5121], ["Ga", 0.5, 0.5, 0.5121], ["Ga", 0.6667, 0.8333, 0.5121], ["Ga", 0.5, 0.0, 0.5121], ["Ga", 0.6667, 0.3333, 0.5121], ["Ga", 0.8333, 0.6667, 0.5121], ["Ga", 0.8333, 0.1667, 0.5121], ["N", 0.1667, 0.6667, 0.4977], ["N", 0.3333, 1.0, 0.4977], ["N", 0.1667, 0.1667, 0.4977], ["N", 0.3333, 0.5, 0.4977], ["N", 0.5, 0.8333, 0.4977], ["N", 0.5, 0.3333, 0.4977], ["N", 0.6667, 0.6667, 0.4977], ["N", 0.8333, 1.0, 0.4977], ["N", 0.6667, 0.1667, 0.4977], ["N", 0.8333, 0.5, 0.4977], ["N", 0.0, 0.8333, 0.4977], ["N", 1.0, 0.3333, 0.4977], ["Ga", 0.1667, 0.6667, 0.4539], ["Ga", 0.3333, 1.0, 0.4539], ["Ga", 0.1667, 0.1667, 0.4539], ["Ga", 0.3333, 0.5, 0.4539], ["Ga", 0.5, 0.8333, 0.4539], ["Ga", 0.5, 0.3333, 0.4539], ["Ga", 0.6667, 0.6667, 0.4539], ["Ga", 0.8333, 1.0, 0.4539], ["Ga", 0.6667, 0.1667, 0.4539], ["Ga", 0.8333, 0.5, 0.4539], ["Ga", 0.0, 0.8333, 0.4539], ["Ga", 1.0, 0.3333, 0.4539], ["N", 0.0, 0.5, 0.4396], ["N", 0.1667, 0.8333, 0.4396], ["N", 0.0, 0.0, 0.4396], ["N", 0.1667, 0.3333, 0.4396], ["N", 0.3333, 0.6667, 0.4396], ["N", 0.3333, 0.1667, 0.4396], ["N", 0.5, 0.5, 0.4396], ["N", 0.6667, 0.8333, 0.4396], ["N", 0.5, 0.0, 0.4396], ["N", 0.6667, 0.3333, 0.4396], ["N", 0.8333, 0.6667, 0.4396], ["N", 0.8333, 0.1667, 0.4396], ["Ga", 0.0, 0.5, 0.3957], ["Ga", 0.1667, 0.8333, 0.3957], ["Ga", 0.0, 0.0, 0.3957], ["Ga", 0.1667, 0.3333, 0.3957], ["Ga", 0.3333, 0.6667, 0.3957], ["Ga", 0.3333, 0.1667, 0.3957], ["Ga", 0.5, 0.5, 0.3957], ["Ga", 0.6667, 0.8333, 0.3957], ["Ga", 0.5, 0.0, 0.3957], ["Ga", 0.6667, 0.3333, 0.3957], ["Ga", 0.8333, 0.6667, 0.3957], ["Ga", 0.8333, 0.1667, 0.3957], ["N", 0.1667, 0.6667, 0.3814], ["N", 0.3333, 1.0, 0.3814], ["N", 0.1667, 0.1667, 0.3814], ["N", 0.3333, 0.5, 0.3814], ["N", 0.5, 0.8333, 0.3814], ["N", 0.5, 0.3333, 0.3814], ["N", 0.6667, 0.6667, 0.3814], ["N", 0.8333, 1.0, 0.3814], ["N", 0.6667, 0.1667, 0.3814], ["N", 0.8333, 0.5, 0.3814], ["N", 0.0, 0.8333, 0.3814], ["N", 1.0, 0.3333, 0.3814], ["H", 0.3333, 1.0, 0.3586], ["H", 0.1667, 0.1667, 0.3586], ["H", 0.3333, 0.5, 0.3586], ["H", 0.5, 0.8333, 0.3586], ["H", 0.6667, 0.6667, 0.3586], ["H", 0.6667, 0.1667, 0.3586], ["H", 0.8333, 0.5, 0.3586], ["H", 0.0, 0.8333, 0.3586], ["H", 1.0, 0.3333, 0.3586], ["Ga", 0.9935, 0.4951, 0.0002], ["Ga", 0.1678, 0.8367, 0.9982], ["Ga", 0.0016, 0.0026, 0.9986], ["Ga", 0.1648, 0.3335, 0.0002], ["Ga", 0.3375, 0.6686, 0.011], ["Ga", 0.3331, 0.1671, 0.9987], ["Ga", 0.5038, 0.4973, 0.0003], ["Ga", 0.6735, 0.8366, 0.0012], ["Ga", 0.5017, 0.0057, 0.9989], ["Ga", 0.6669, 0.3321, 0.997], ["Ga", 0.8348, 0.6661, 0.0009], ["Ga", 0.8316, 0.1646, 0.9984], ["N", 0.1666, 0.6659, 0.0139], ["N", 0.3342, 0.0015, 0.014], ["N", 0.1691, 0.1688, 0.0142], ["N", 0.3369, 0.4999, 0.0148], ["N", 0.5045, 0.8387, 0.014], ["N", 0.5002, 0.3305, 0.0139], ["N", 0.6671, 0.6661, 0.0148], ["N", 0.8367, 0.0018, 0.0152], ["N", 0.6664, 0.1678, 0.0143], ["N", 0.8306, 0.4983, 0.0148], ["N", 0.0012, 0.8343, 0.0143], ["N", 0.9987, 0.3325, 0.0144], ["Ga", 0.1631, 0.6668, 0.0587], ["Ga", 0.3336, 0.0008, 0.0575], ["Ga", 0.167, 0.166, 0.0576], ["Ga", 0.3337, 0.4965, 0.0592], ["Ga", 0.5042, 0.8381, 0.059], ["Ga", 0.5004, 0.3317, 0.0574], ["Ga", 0.6672, 0.6665, 0.0582], ["Ga", 0.8352, 0.0015, 0.058], ["Ga", 0.6673, 0.1679, 0.0574], ["Ga", 0.8316, 0.499, 0.0579], ["Ga", 0.9999, 0.8341, 0.0576], ["Ga", 0.9989, 0.3324, 0.0577], ["N", 0.0, 0.5, 0.0725], ["N", 0.1667, 0.8333, 0.0725], ["N", 0.0, 0.0, 0.0725], ["N", 0.1667, 0.3333, 0.0725], ["N", 0.3333, 0.6667, 0.0725], ["N", 0.3333, 0.1667, 0.0725], ["N", 0.5, 0.5, 0.0725], ["N", 0.6667, 0.8333, 0.0725], ["N", 0.5, 0.0, 0.0725], ["N", 0.6667, 0.3333, 0.0725], ["N", 0.8333, 0.6667, 0.0725], ["N", 0.8333, 0.1667, 0.0725], ["Ga", 0.0, 0.5, 0.1163], ["Ga", 0.1667, 0.8333, 0.1163], ["Ga", 0.0, 0.0, 0.1163], ["Ga", 0.1667, 0.3333, 0.1163], ["Ga", 0.3333, 0.6667, 0.1163], ["Ga", 0.3333, 0.1667, 0.1163], ["Ga", 0.5, 0.5, 0.1163], ["Ga", 0.6667, 0.8333, 0.1163], ["Ga", 0.5, 0.0, 0.1163], ["Ga", 0.6667, 0.3333, 0.1163], ["Ga", 0.8333, 0.6667, 0.1163], ["Ga", 0.8333, 0.1667, 0.1163], ["N", 0.1667, 0.6667, 0.1307], ["N", 0.3333, 1.0, 0.1307], ["N", 0.1667, 0.1667, 0.1307], ["N", 0.3333, 0.5, 0.1307], ["N", 0.5, 0.8333, 0.1307], ["N", 0.5, 0.3333, 0.1307], ["N", 0.6667, 0.6667, 0.1307], ["N", 0.8333, 1.0, 0.1307], ["N", 0.6667, 0.1667, 0.1307], ["N", 0.8333, 0.5, 0.1307], ["N", 0.0, 0.8333, 0.1307], ["N", 1.0, 0.3333, 0.1307], ["Ga", 0.1667, 0.6667, 0.1745], ["Ga", 0.3333, 1.0, 0.1745], ["Ga", 0.1667, 0.1667, 0.1745], ["Ga", 0.3333, 0.5, 0.1745], ["Ga", 0.5, 0.8333, 0.1745], ["Ga", 0.5, 0.3333, 0.1745], ["Ga", 0.6667, 0.6667, 0.1745], ["Ga", 0.8333, 1.0, 0.1745], ["Ga", 0.6667, 0.1667, 0.1745], ["Ga", 0.8333, 0.5, 0.1745], ["Ga", 0.0, 0.8333, 0.1745], ["Ga", 1.0, 0.3333, 0.1745], ["N", 0.0, 0.5, 0.1888], ["N", 0.1667, 0.8333, 0.1888], ["N", 0.0, 0.0, 0.1888], ["N", 0.1667, 0.3333, 0.1888], ["N", 0.3333, 0.6667, 0.1888], ["N", 0.3333, 0.1667, 0.1888], ["N", 0.5, 0.5, 0.1888], ["N", 0.6667, 0.8333, 0.1888], ["N", 0.5, 0.0, 0.1888], ["N", 0.6667, 0.3333, 0.1888], ["N", 0.8333, 0.6667, 0.1888], ["N", 0.8333, 0.1667, 0.1888], ["Ga", 0.0, 0.5, 0.2327], ["Ga", 0.1667, 0.8333, 0.2327], ["Ga", 0.0, 0.0, 0.2327], ["Ga", 0.1667, 0.3333, 0.2327], ["Ga", 0.3333, 0.6667, 0.2327], ["Ga", 0.3333, 0.1667, 0.2327], ["Ga", 0.5, 0.5, 0.2327], ["Ga", 0.6667, 0.8333, 0.2327], ["Ga", 0.5, 0.0, 0.2327], ["Ga", 0.6667, 0.3333, 0.2327], ["Ga", 0.8333, 0.6667, 0.2327], ["Ga", 0.8333, 0.1667, 0.2327], ["N", 0.1667, 0.6667, 0.247], ["N", 0.3333, 1.0, 0.247], ["N", 0.1667, 0.1667, 0.247], ["N", 0.3333, 0.5, 0.247], ["N", 0.5, 0.8333, 0.247], ["N", 0.5, 0.3333, 0.247], ["N", 0.6667, 0.6667, 0.247], ["N", 0.8333, 1.0, 0.247], ["N", 0.6667, 0.1667, 0.247], ["N", 0.8333, 0.5, 0.247], ["N", 0.0, 0.8333, 0.247], ["N", 1.0, 0.3333, 0.247], ["H", 0.3333, 1.0, 0.2699], ["H", 0.1667, 0.1667, 0.2699], ["H", 0.3333, 0.5, 0.2699], ["H", 0.5, 0.8333, 0.2699], ["H", 0.6667, 0.6667, 0.2699], ["H", 0.6667, 0.1667, 0.2699], ["H", 0.8333, 0.5, 0.2699], ["H", 0.0, 0.8333, 0.2699], ["H", 1.0, 0.3333, 0.2699], ["N", 0.9914, 0.8285, 0.716], ["O", 0.9704, 0.671, 0.9057], ["Hf", 0.5114, 0.6776, 0.6988], ["O", 0.1173, 0.7075, 0.8044], ["Hf", 0.0022, 0.8361, 0.9345], ["O", 0.684, 0.1834, 0.7186], ["O", 0.3786, 0.6649, 0.8567], ["Hf", 0.2406, 0.917, 0.8035], ["O", 0.8192, 0.6324, 0.6696], ["O", 0.1975, 0.3972, 0.8498], ["Hf", 0.3292, 0.9908, 0.9301], ["O", 0.4805, 0.8272, 0.7249], ["N", 0.8247, 0.8196, 0.9108], ["O", 0.1781, 0.3546, 0.6673], ["Hf", 0.501, 0.3379, 0.8175], ["O", 0.8737, 0.4226, 0.782], ["O", 0.4218, 0.1323, 0.7952], ["O", 0.0148, 0.306, 0.7201], ["O", 0.1811, 0.3519, 0.9598], ["Hf", 0.4677, 0.5139, 0.762], ["Hf", 0.9216, 0.9506, 0.8016], ["O", 0.1532, 0.4792, 0.8989], ["N", 0.4635, 0.6556, 0.9144], ["N", 0.6702, 0.3332, 0.9546], ["Hf", 0.5667, 0.0713, 0.8193], ["O", 0.9487, 0.6985, 0.8473], ["Hf", 0.1535, 0.0439, 0.8596], ["O", 0.685, 0.8308, 0.9604], ["O", 0.4939, 0.7012, 0.7782], ["Hf", 0.9816, 0.6466, 0.6982], ["O", 0.0014, 0.1623, 0.9048], ["Sr", 0.241, 0.6416, 0.7691], ["N", 0.9492, 0.4328, 0.8426], ["N", 0.9909, 0.1411, 0.7793], ["Hf", 0.7774, 0.996, 0.8551], ["N", 0.8046, 0.1395, 0.9578], ["Hf", 0.6378, 0.6658, 0.933], ["O", 0.4974, 0.1645, 0.9091], ["O", 0.1664, 0.6674, 0.7187], ["Hf", 0.9027, 0.6002, 0.8084], ["O", 0.3282, 0.1354, 0.6693], ["O", 0.1619, 0.9973, 0.9061], ["N", 0.7608, 0.1734, 0.8428], ["Hf", 0.0088, 0.3182, 0.8701], ["O", 0.9276, 0.9206, 0.8529], ["Hf", 0.1702, 0.2664, 0.8152], ["O", 0.6564, 0.7401, 0.859], ["Hf", 0.6222, 0.9194, 0.7676], ["N", 0.6923, 0.1366, 0.7806], ["Hf", 0.751, 0.3469, 0.8601], ["Sr", 0.2223, 0.6249, 0.9419], ["Hf", 0.3416, 0.143, 0.753], ["O", 0.5531, 0.2202, 0.8437], ["O", 0.1891, 0.151, 0.727], ["O", 0.3143, 0.2964, 0.7764], ["Hf", 0.6707, 0.1587, 0.9311], ["O", 0.2013, 0.954, 0.7634], ["N", 0.1758, 0.8416, 0.9566], ["Hf", 0.3304, 0.4902, 0.8856], ["O", 0.334, 0.8384, 0.9052], ["O", 0.1679, 0.8344, 0.6712], ["Hf", 0.8363, 0.0032, 0.932], ["O", 0.522, 0.4924, 0.9593], ["O", 0.3381, 0.6686, 0.6729], ["N", 0.7135, 0.9102, 0.8091], ["N", 0.9836, 0.1609, 0.8386], ["N", 0.8128, 0.5264, 0.7263], ["Hf", 0.1665, 0.2031, 0.9334], ["Hf", 0.1422, 0.0016, 0.6946], ["O", 0.1341, 0.4008, 0.7884], ["Sr", 0.1451, 0.6806, 0.8638], ["O", 0.5174, 0.2917, 0.7246], ["O", 0.0077, 0.0259, 0.6697], ["N", 0.3291, 0.3221, 0.905], ["O", 0.3093, 0.2357, 0.8418], ["O", 0.5142, 0.5312, 0.67], ["Hf", 0.1502, 0.472, 0.6947], ["O", 0.7084, 0.4816, 0.8346], ["Hf", 0.5252, 0.1615, 0.6919], ["O", 0.7672, 0.9011, 0.7445], ["Hf", 0.6513, 0.4848, 0.6944], ["N", 0.8738, 0.7495, 0.786], ["O", 0.3308, 0.1714, 0.956], ["Hf", 0.5299, 0.7183, 0.825], ["N", 0.672, 0.5151, 0.9045], ["Hf", 0.7147, 0.3337, 0.7511], ["O", 0.839, 0.6642, 0.959], ["O", 0.4848, 0.9809, 0.669], ["Hf", 0.8229, 0.7408, 0.7424], ["Hf", 0.3322, 0.8343, 0.6988], ["O", 0.5487, 0.9125, 0.8478], ["O", 0.9877, 0.5065, 0.9595], ["Hf", 0.4954, 0.8274, 0.89], ["Hf", 0.5045, 0.3402, 0.9265], ["O", 0.8198, 0.3354, 0.9024], ["O", 0.4745, 0.512, 0.8139], ["N", 0.61, 0.6107, 0.7279], ["N", 0.6878, 0.003, 0.9009], ["Sr", 0.8315, 0.0669, 0.7021], ["O", 0.3451, 0.0092, 0.7172], ["N", 0.0099, 0.0115, 0.9565], ["O", 0.1282, 0.0292, 0.8131], ["N", 0.0122, 0.5076, 0.6714], ["Hf", 0.8406, 0.4981, 0.9322], ["Hf", 0.8941, 0.2591, 0.8025], ["O", 0.6572, 0.8322, 0.673], ["O", 0.4177, 0.8892, 0.7951], ["O", 0.4935, 0.0132, 0.9572], ["O", 0.5957, 0.3974, 0.7764], ["Hf", 0.1373, 0.2861, 0.7491], ["Hf", 0.8057, 0.696, 0.8744], ["N", 0.313, 0.4935, 0.7325], ["O", 0.247, 0.9393, 0.8497], ["N", 0.6377, 0.3305, 0.6677]]}, "definitions": "The barrier for holes is the channel's valence edge less the insulator's, and that for electrons is the insulator's conduction edge less the channel's. By our own rule, the glass's valence edge passes over one filled level for every 20 anions, which in oxides usually puts it 0.2 to 0.7 eV under the highest, and with nitrogen can put it further. Its conduction edge passes over up to as many empty levels that are spread over fewer than ten atoms.", "run_times": ["r²SCAN and HSE06 on the channel's crystal (4 atoms): 11 s on 16 vCPUs (Intel Xeon).", "melt, quench and vibrations of the glass with PET-MAD, 6 runs (106 atoms): 1,792 to 1,857 s each on 4 vCPUs (AMD EPYC).", "r²SCAN relaxation of the glass in the DFT code, 6 runs (106 atoms): 290 to 1,511 s each on 16 vCPUs (AMD EPYC, Intel Xeon).", "levels of the glass in the DFT code, once with HSE06 and twice with dielectric-dependent PBE0, 6 runs (106 atoms): 630 to 1,438 s each on 16 vCPUs (AMD EPYC, Intel Xeon).", "melt and quench of the insulator on the channel with PET-MAD, 10 runs (282 atoms): 533 to 1,415 s each on 16 vCPUs (AMD EPYC, Intel Xeon).", "r²SCAN relaxation of the stack in the DFT code, 10 runs (372 atoms): 473 to 974 s each on 16 vCPUs (AMD EPYC, Intel Xeon)."]}